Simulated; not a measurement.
{"material": "amorphous Zr₅₇Al₄₃ oxide", "family": "amorphous high-κ oxides", "design": {"base": "Zr", "second": "Al", "second_percent": 43, "third": null, "third_percent": 0, "fourth": null, "fourth_percent": 0, "nitrogen": 0}, "nominal_atomic_percent": {"Al": 15.44, "O": 64.09, "Zr": 20.47}, "method": "One cell of this glass, which learned potentials quenched from the melt and DFT then relaxed. One cell's values scatter about the glass's. Springs kept the hot anions from pairing. So fast a quench leaves more disorder than a real glass has, and the composition may really crystallise or unmix. VASP then calculated the cells in r²SCAN+rVV10 at one k-point, without spin. A cell counts as relaxed if no force is over 0.15 eV/Å. A learned potential proposes how the ions follow a strain or a field, and directions in which it slides are pinned. That can leave one cell's modulus a fifth too high. The moduli are Voigt's averages, an upper bound. Neighbours are counted within 1.32 times the cation's usual distance to its three nearest anions, and their means are over the cations. The mean bond length averages each kind of bond's median. The formation energy is from the elements' crystals and molecules, whose runs had their own cutoff and k-meshes, with no correction. The electrons' responses are plain r²SCAN's. The spectrum is of independent electrons on a finer mesh, with the empty bands raised by HSE06's shift. Tauc's line is fitted where α is 30,000 to 200,000 per cm, and no gap is given where it ends well below the cells' lowest transitions. The index is at 633 nm, from ε∞ in a finite field, with that spectrum's dispersion.", "check_against_measurements": {"summary": "Against measurements on dense films and bulk glasses of oxides and oxynitrides, this method's mean error, and its root-mean-square error in a change, were: density 1% low and 5% (45 cases); Young's modulus 18% low and 21% (29 cases); index 1% high and 3% (34 cases); dielectric constant κ 3% low and 37% (76 cases); Tauc gap 13% low and 23% (31 cases, and 1 with no value). Over amorphous materials of all sorts, they were 1% high and 2% for 50 bond lengths, and 1% high and 13% for 53 coordination numbers. No formation energy or thermal conductivity was compared.", "properties": {"density": {"bar": "met", "least_change_taken_as_resolved": "12%"}, "Young's modulus": {"bar": "missed, with an error in a change of 21% (23% among films), against a bar of 11% and 64% for predicting no change", "least_change_taken_as_resolved": "26%"}, "refractive index": {"bar": "missed, with an error in a change of 4.1% among films, against a bar of 3.5% and 19% for predicting no change", "least_change_taken_as_resolved": "7%"}, "dielectric constant κ": {"bar": "missed, with an error in a change of 37% (45% among films), against a bar of 15% and 90% for predicting no change", "least_change_taken_as_resolved": "57%"}, "Tauc gap": {"bar": "missed, with an error in a change of 23%, against a bar of 9% and 39% for predicting no change", "least_change_taken_as_resolved": "26%"}, "mean bond length": {"bar": "missed, with an error in a change of 2.7% among films, against a bar of 2% and 22% for predicting no change", "least_change_taken_as_resolved": "4%"}, "mean coordination number": {"bar": "missed, with an error in a change of 13% (15% among films), against a bar of 10% and 69% for predicting no change", "least_change_taken_as_resolved": "17%"}}}, "known_limit": "In the comparison with measurements, five of nine films with much La or Zr had a calculated κ of 1.6 to 1.8 times the measured one, though two of LaLuO₃ had a third too little. So a rise in κ that comes from adding either may not be real.", "atoms_in_the_cell": {"Al": 16, "O": 66, "Zr": 21}, "density_g_per_cm3": 4.366, "youngs_modulus_gpa": 114.47, "mean_coordination": 5.405, "mean_bond_length_angstrom": 2.007, "formation_energy_ev_per_atom": -3.437, "bulk_modulus_gpa": 81.81, "shear_modulus_gpa": 45.181, "failures": [], "structure_from_the_learned_potential": {"cubic_cell_side_angstrom": 10.938, "positions_angstrom": {"Al": [[9.533, 1.734, 7.152], [6.896, 4.641, 1.659], [5.538, 1.161, 5.035], [3.704, 1.28, 7.84], [9.42, 10.204, 2.339], [7.085, 7.024, 3.82], [1.836, 3.274, 0.891], [4.404, 7.205, 9.704], [6.245, 9.254, 6.36], [5.036, 0.136, 10.71], [10.521, 8.753, 10.743], [3.747, 9.628, 8.292], [0.686, 0.514, 0.548], [4.736, 3.208, 0.606], [5.911, 3.025, 6.849], [8.201, 6.617, 6.321]], "O": [[5.135, 4.525, 1.812], [1.66, 2.444, 3.718], [5.238, 1.068, 3.217], [0.848, 8.624, 6.2], [4.781, 8.863, 9.515], [5.263, 1.399, 7.052], [3.018, 4.791, 4.252], [1.681, 8.444, 3.612], [6.571, 2.612, 5.273], [9.657, 8.337, 2.234], [8.71, 7.222, 4.613], [9.712, 6.742, 7.317], [9.778, 4.667, 0.899], [2.897, 6.501, 10.14], [1.772, 0.039, 4.635], [2.777, 10.838, 7.166], [8.8, 1.858, 10.856], [2.21, 8.752, 8.463], [6.075, 6.878, 10.242], [10.915, 0.695, 6.735], [8.688, 8.153, 10.703], [7.655, 3.311, 2.52], [7.624, 6.126, 2.273], [4.019, 0.289, 9.264], [5.989, 5.622, 4.373], [6.768, 3.259, 8.341], [6.225, 10.452, 5.08], [10.811, 6.875, 10.542], [4.412, 6.149, 8.243], [5.763, 7.94, 3.059], [4.558, 10.102, 1.17], [8.646, 4.879, 5.78], [3.757, 9.926, 3.643], [7.234, 9.052, 7.789], [8.35, 0.919, 8.086], [1.317, 5.643, 7.811], [3.309, 2.409, 1.281], [6.944, 5.982, 7.506], [10.078, 3.668, 3.464], [0.888, 3.687, 5.713], [7.172, 4.374, 10.884], [3.286, 7.075, 1.791], [0.132, 6.386, 2.462], [1.688, 4.265, 10.381], [2.838, 2.829, 7.764], [5.62, 1.814, 0.015], [1.148, 0.542, 9.797], [1.904, 0.04, 1.769], [9.958, 3.283, 7.83], [3.809, 1.707, 5.083], [10.29, 10.312, 0.7], [9.832, 1.07, 2.708], [10.179, 9.974, 4.066], [3.777, 7.19, 4.99], [1.905, 4.69, 1.912], [9.23, 1.949, 5.398], [6.653, 7.656, 5.667], [0.272, 6.093, 5.037], [4.522, 4.127, 9.993], [1.336, 8.529, 0.61], [10.635, 9.119, 8.969], [4.522, 8.97, 6.783], [0.482, 2.225, 0.928], [7.668, 10.231, 2.293], [6.695, 10.628, 10.184], [4.664, 4.259, 6.481]], "Zr": [[10.54, 4.798, 6.8], [0.575, 7.577, 7.907], [0.828, 4.697, 3.691], [2.847, 4.674, 8.881], [5.879, 10.01, 2.886], [8.275, 3.434, 4.47], [9.323, 6.586, 1.162], [10.9, 0.907, 4.473], [7.044, 8.725, 9.669], [5.107, 6.36, 6.265], [2.73, 9.075, 1.934], [9.488, 2.8, 1.489], [3.109, 1.094, 3.14], [0.916, 10.572, 8.148], [2.855, 3.326, 5.616], [2.683, 9.225, 5.266], [1.539, 6.316, 0.665], [7.396, 1.626, 9.619], [10.634, 7.872, 4.03], [4.28, 6.031, 3.215], [6.301, 5.045, 9.255]]}}, "structure_relaxed_by_dft": {"cubic_cell_side_angstrom": 10.898, "positions_angstrom": {"Al": [[9.526, 1.78, 7.025], [6.884, 4.702, 1.712], [5.497, 1.193, 5.032], [3.664, 1.256, 7.83], [9.357, 10.186, 2.241], [7.075, 7.002, 3.889], [1.815, 3.186, 0.882], [4.286, 7.209, 9.735], [6.2, 9.248, 6.359], [5.03, 0.151, 10.714], [10.38, 8.681, 10.836], [3.709, 9.604, 8.312], [0.73, 0.45, 0.423], [4.702, 3.178, 0.64], [5.887, 3.055, 6.878], [8.234, 6.7, 6.385]], "O": [[5.15, 4.518, 1.793], [1.526, 2.34, 3.6], [5.199, 1.06, 3.215], [0.961, 8.643, 6.471], [4.765, 8.845, 9.505], [5.239, 1.419, 7.051], [3.023, 4.733, 4.225], [1.649, 8.339, 3.65], [6.523, 2.653, 5.281], [9.64, 8.256, 1.931], [8.696, 7.339, 4.662], [9.771, 6.744, 7.358], [10.116, 4.592, 0.79], [2.749, 6.494, 10.042], [1.74, 10.888, 4.59], [2.777, 10.76, 7.143], [8.67, 2.033, 10.697], [2.218, 8.739, 8.66], [5.917, 6.877, 10.339], [10.878, 0.716, 6.597], [8.585, 7.956, 10.566], [7.614, 3.297, 2.436], [7.738, 6.054, 2.462], [4.041, 0.306, 9.254], [5.965, 5.589, 4.415], [6.733, 3.305, 8.386], [6.169, 10.434, 5.078], [10.79, 6.813, 10.328], [4.414, 6.171, 8.27], [5.733, 7.851, 3.057], [4.543, 10.043, 1.183], [8.569, 4.962, 5.762], [3.724, 9.84, 3.629], [7.206, 9.057, 7.763], [8.339, 0.923, 7.923], [1.387, 5.555, 7.745], [3.298, 2.341, 1.282], [6.976, 6.099, 7.621], [9.982, 3.697, 3.4], [0.899, 3.656, 5.636], [7.539, 4.916, 0.072], [3.253, 6.98, 1.757], [0.088, 6.306, 2.384], [1.768, 4.176, 10.339], [2.84, 2.808, 7.763], [5.635, 1.834, 0.022], [1.19, 0.513, 9.641], [1.899, 10.873, 1.694], [9.933, 3.32, 7.715], [3.753, 1.719, 5.062], [10.203, 10.336, 0.622], [9.702, 1.091, 2.644], [10.183, 9.894, 3.867], [3.739, 7.13, 5.003], [1.937, 4.594, 1.911], [9.183, 2.012, 5.291], [6.619, 7.647, 5.672], [0.248, 6.063, 4.941], [4.617, 4.175, 10.026], [1.226, 8.401, 0.706], [10.551, 9.106, 9.043], [4.491, 8.881, 6.802], [0.474, 2.128, 0.85], [7.608, 10.122, 2.254], [6.68, 10.568, 10.168], [4.629, 4.293, 6.549]], "Zr": [[10.54, 4.86, 6.717], [0.646, 7.46, 8.273], [0.817, 4.624, 3.641], [2.917, 4.642, 8.845], [5.824, 9.95, 2.899], [8.194, 3.519, 4.417], [9.19, 6.359, 0.964], [10.853, 0.923, 4.378], [6.952, 8.658, 9.633], [5.072, 6.403, 6.308], [2.684, 8.975, 1.95], [9.477, 2.782, 1.419], [3.065, 1.023, 3.134], [0.829, 10.444, 8.016], [2.857, 3.346, 5.652], [2.605, 9.145, 5.314], [1.456, 6.18, 0.674], [7.341, 1.537, 9.456], [10.539, 7.795, 3.818], [4.27, 6.015, 3.233], [6.392, 5.14, 9.322]]}}, "run_times": ["melt and quench on the learned potential PET-MAD-S 1.6 (with VASP's single points, to correct its pressure), 6 runs (103 atoms): 2,852 to 9,627 s each on 4 vCPUs (AMD EPYC, Intel Xeon).", "r²SCAN+rVV10 relaxation in VASP, 6 runs (103 atoms): 255 to 843 s each on 16 vCPUs (AMD EPYC, Intel Xeon).", "r²SCAN response to a field in VASP, 4 runs (103 atoms): 920 to 2,273 s each on 16 vCPUs (AMD EPYC, Intel Xeon).", "r²SCAN+rVV10 force constants in VASP, 4 runs (103 atoms): 579 to 1,008 s each on 16 vCPUs (AMD EPYC).", "r²SCAN+rVV10 elastic constants in VASP, 6 runs (103 atoms): 752 to 1,471 s each on 16 vCPUs (AMD EPYC, Intel Xeon).", "HSE06 levels in VASP, 4 runs (103 atoms): 160 to 267 s each on 16 vCPUs (AMD EPYC, Intel Xeon).", "r²SCAN optical spectrum in VASP, 4 runs (103 atoms): 547 to 759 s each on 16 vCPUs (AMD EPYC, Intel Xeon)."]}